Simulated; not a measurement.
{"formula": "TbAsS", "space_group": "Pnma", "property": "orbital make-up of the electronic states", "method": {"name": "r²SCAN, with Löwdin's projections of the states", "program": "our DFT code", "known_error": "In our tests on 61 crystals, our DFT code and VASP agreed within 0.05 eV on a centre and 1 point on a share nine times in ten, but another choice of orbitals often changes a share by 10 to 60% of itself, and typically moves a centre by 0.1 eV, or by 0.3 for an early metal's d and 0.7 for a metal's p."}, "notes": ["Our DFT code projects the states on free atoms' orbitals, made orthogonal by Löwdin's method, and our own script averages over energy, so counts and shares are approximate.", "A shell's centre is the mean energy of the middle 80% of its filled states, over all its element's atoms, and its marks are the means around their 10% and 90% points. Its count includes its share of the bonds, so a formally empty shell has one too.", "Energies are from the Fermi level, and states are counted down to −17 eV. A shell may have gaps between its marks, so its centre is a mean and needn't be a level. Weight in a distant band can pull a mark far out, and the centre too.", "Densities of states are of both spins, and are converged to about 5%, except beside narrow peaks and in dips. Those at the Fermi level are averaged over about 0.1 eV, so beside a steep edge they take in its tail.", "The rest of the states lies in shells that aren't named, such as most elements' outer s, or in no orbital, as between the atoms. Most metals' empty p shells aren't projected on, so their neighbours' counts and shares take in part of that weight.", "The d shell of Tb is wide enough to take in part of the neighbours' states, so its weight in the filled states and at the Fermi level can be too high.", "The remaining notes are on the crystal's structure and ground state.", "Tb is calculated as trivalent, with its 4f electrons held in the core, so their moment and levels are left out. Its PAW file is pslibrary's, regenerated with an added f projector that was set by agreement with VASP."], "caution": "The crystal's structure or ground state is in some doubt; see the notes after the results.", "structure": {"cell": {"a": 17.026, "b": 3.822, "c": 3.862}, "sites": [["Tb", "4c", 0.1456, 0.25, 0.2336], ["As", "4c", 0.0015, 0.25, 0.7145], ["S", "4c", 0.313, 0.25, 0.2363]], "relaxed_in": "r²SCAN", "starting_structure": "a calculated one from the Open Quantum Materials Database"}, "values": {"filled_shells": {"Tb 5d": {"electrons_per_atom": 1.9, "centre_eV": null, "lower_mark_eV": null, "upper_mark_eV": -1.3}, "As 4s": {"electrons_per_atom": 1.7, "centre_eV": -10.94, "lower_mark_eV": -13.6, "upper_mark_eV": -5.2}, "As 4p": {"electrons_per_atom": 3.4, "centre_eV": null, "lower_mark_eV": null, "upper_mark_eV": -1.2}, "S 3p": {"electrons_per_atom": 4.7, "centre_eV": -3.29, "lower_mark_eV": -4.9, "upper_mark_eV": -1.8}}, "states_at_the_fermi_level_per_eV_per_atom": 0.005, "mean_states_per_eV_per_atom_in_ranges_from_the_fermi_level": {"−1.5 to 0 eV": 0.26, "−0.3 to 0 eV": 0.003, "0 to 0.3 eV": 0.025, "0 to 1.5 eV": 0.14}, "shares_at_the_fermi_level_percent": {"As 4p": 61, "Tb 5d": 17, "As 4s": 13, "S 3p": 5, "the rest": 4}, "states_at_the_fermi_level_per_eV_per_atom_of_its_element": {"Tb 5d": 0.002, "As 4s": 0.002, "As 4p": 0.009, "S 3p": 0.001}}, "ground_state": {"method": "r²SCAN", "program": "our DFT code", "energy_above_hull_meV_per_atom": 0, "magnetic_order_without_4f_moments": "none"}, "notes_on_the_results": {"notes": ["Part of Tb 5d lies far down, among the s bands, which pull its lower mark down to −12.2 eV, and can pull its centre too, which comes out at −4.14 eV, so neither is given as a value.", "Part of As 4p lies far down, among the s bands, which pull its lower mark down to −8.1 eV, and can pull its centre too, which comes out at −3.36 eV, so neither is given as a value.", "Within 1.5 eV of the Fermi level the density of states, per eV and atom and averaged over about 0.1 eV, is highest (0.56) at the lower end of that range. Unaveraged, it is under 0.002, as in a gap or a very light band, from about −0.13 to +0.13 eV.", "The remaining notes are on the crystal's structure and ground state.", "Only estimates put some other structures of this formula higher, so one may still be lower. They rest on stored DFT results in VASP's r²SCAN, shifted by a fit to the scale of our DFT code's r²SCAN. Only the shift depends on structures that a learned potential relaxed.", "The ground state's bands, in r²SCAN, touch or overlap only slightly, and that functional can close a real gap."]}, "run_times": {"this_property": ["Our DFT code, r²SCAN single point with density of states (12 atoms, 192 k-points, 1,156-point k-mesh for the density of states): 30 s on 16 vCPUs (AMD EPYC)."]}}